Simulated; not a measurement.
{"material": "amorphous Hf₀.₉Nd₀.₁O₁.₉₅ on GaN", "family": "amorphous insulators on GaN and silicon carbide", "design": {"channel": "GaN", "host": "Hf", "guest": "Nd", "share": 0.1, "nitrogen": 0}, "what": "one periodic stack of amorphous Hf₀.₉Nd₀.₁O₁.₉₅ and GaN(0001), with two interfaces", "formula": "Ga120Hf32Nd4H18N120O79", "method": "Quenched from the melt with the learned potential PET-MAD, and partly relaxed in r²SCAN (our DFT code) with the channel's inner planes held. The barriers use this stack's line-up, HSE06 edges for the channel, and dielectric-dependent PBE0 edges for the vibrating glass. The channel is two mirrored halves, whose backs are capped with hydrogen and face each other across a gap.", "check_against_measurements": {"summary": "Barriers for holes were compared with 18 photoemission values from three groups, mostly of simple oxides on GaN. A change of insulator within one group's values was 0.63 eV off, against 1.03 eV for predicting no change, but among the metal oxides alone it was hardly better than predicting no change. Barriers for electrons failed the same check (1.6 eV off, no better than no change), and oxynitrides, the interface's own dipole and the other properties are unchecked.", "properties": {"barrier for holes": {"bar": "missed, with an error in a change of 0.63 eV, where 0.5 was allowed and predicting no change gives 1.03", "least_change_taken_as_resolved": "0.65 eV"}}, "failed": {"barrier for electrons": "an error in a change of 1.63 eV, against a bar of 0.50 and 1.60 for predicting no change"}}, "known_limit": "Against 12 measured cases on GaN and SiC, ten of this method's conduction edges were within about 0.8 eV, as often high as low. MgO's was about 3 eV too low, and that of an oxide of Al and Ti 1.5 eV too high. So a change in the barrier for electrons between insulators was no better than predicting none. Where our DFT code holds a lanthanide's 4f shell in the core, it uses pslibrary's PAW files with an added f projector. That projector was set by agreement with VASP, so a repeat in VASP isn't wholly independent.", "caveats": ["The learned potential treated Nd as La. DFT has Nd with its 4f shell in the core, so the edges leave out any 4f levels.", "By our own rule, a cell is partly crystallised if its cations' strongest Bragg peak is over half a perfect crystal's. Glassy ones have 0.15 to 0.4 of it, and some lie between.", "The hybrid's gaps of these glasses can miss those of real films by about 2 eV either way. Silica's is 9.9 eV against a measured 8.9 (Afanas'ev and Stesmans, 2000), and MgO's barriers on GaN are 2.3 eV for holes and 0.1 for electrons, against a measured 1.2 and 2.8 (Supardan and colleagues, 2019)."], "against_photoemission": "This very pair wasn't compared. In the check's HfO₂ on GaN, the barrier for holes is 0.31 eV above the median of 2 series of measurements (whose values span 1.3 eV). This design may miss by another amount.", "quench_ps": 13.8, "partly_crystallised": false, "strongest_bragg_peak_of_the_cations": 0.282, "barriers_ev": {"electrons": 1.689, "holes": 1.281}, "r2scan_gap_at_one_k_point_ev": 2.279, "largest_force_left_ev_angstrom": 0.071, "structure_from_learned_potential": {"lattice_angstrom": [[9.567, 5.524, 0.0], [-9.567, 5.524, 0.0], [0.0, 0.0, 44.757]], "sites_fractional": [["Ga", 0.9993, 0.5013, 0.6264], ["Ga", 0.1693, 0.8368, 0.6265], ["Ga", 0.9971, 0.9988, 0.6278], ["Ga", 0.1622, 0.3325, 0.6269], ["Ga", 0.3303, 0.6653, 0.6264], ["Ga", 0.3307, 0.1667, 0.6277], ["Ga", 0.4933, 0.4955, 0.6275], ["Ga", 0.6641, 0.8329, 0.6278], ["Ga", 0.5012, 0.0027, 0.6269], ["Ga", 0.6674, 0.3368, 0.6266], ["Ga", 0.8369, 0.6689, 0.6256], ["Ga", 0.8311, 0.1674, 0.6265], ["N", 0.1657, 0.6683, 0.6122], ["N", 0.3353, 0.0033, 0.6129], ["N", 0.1637, 0.1662, 0.6131], ["N", 0.3296, 0.498, 0.6125], ["N", 0.4994, 0.8344, 0.6128], ["N", 0.4977, 0.3322, 0.6129], ["N", 0.6639, 0.665, 0.6143], ["N", 0.8295, 0.9993, 0.6128], ["N", 0.6662, 0.1682, 0.6123], ["N", 0.8338, 0.5012, 0.6118], ["N", 0.0024, 0.8368, 0.6121], ["N", 0.9973, 0.3332, 0.6127], ["Ga", 0.1666, 0.667, 0.5688], ["Ga", 0.3338, 0.0007, 0.5691], ["Ga", 0.1662, 0.1664, 0.5693], ["Ga", 0.3329, 0.4997, 0.5689], ["Ga", 0.5003, 0.8337, 0.5691], ["Ga", 0.4996, 0.333, 0.5692], ["Ga", 0.666, 0.6665, 0.5695], ["Ga", 0.8328, 0.9997, 0.5692], ["Ga", 0.6666, 0.1667, 0.5689], ["Ga", 0.8335, 0.4999, 0.5686], ["Ga", 0.0007, 0.8343, 0.5688], ["Ga", 0.9997, 0.3333, 0.5689], ["N", 0.0, 0.5, 0.5546], ["N", 0.1667, 0.8333, 0.5546], ["N", 0.0, 0.0, 0.5546], ["N", 0.1667, 0.3333, 0.5546], ["N", 0.3333, 0.6667, 0.5546], ["N", 0.3333, 0.1667, 0.5546], ["N", 0.5, 0.5, 0.5546], ["N", 0.6667, 0.8333, 0.5546], ["N", 0.5, 0.0, 0.5546], ["N", 0.6667, 0.3333, 0.5546], ["N", 0.8333, 0.6667, 0.5546], ["N", 0.8333, 0.1667, 0.5546], ["Ga", 0.0, 0.5, 0.5108], ["Ga", 0.1667, 0.8333, 0.5108], ["Ga", 0.0, 0.0, 0.5108], ["Ga", 0.1667, 0.3333, 0.5108], ["Ga", 0.3333, 0.6667, 0.5108], ["Ga", 0.3333, 0.1667, 0.5108], ["Ga", 0.5, 0.5, 0.5108], ["Ga", 0.6667, 0.8333, 0.5108], ["Ga", 0.5, 0.0, 0.5108], ["Ga", 0.6667, 0.3333, 0.5108], ["Ga", 0.8333, 0.6667, 0.5108], ["Ga", 0.8333, 0.1667, 0.5108], ["N", 0.1667, 0.6667, 0.4965], ["N", 0.3333, 1.0, 0.4965], ["N", 0.1667, 0.1667, 0.4965], ["N", 0.3333, 0.5, 0.4965], ["N", 0.5, 0.8333, 0.4965], ["N", 0.5, 0.3333, 0.4965], ["N", 0.6667, 0.6667, 0.4965], ["N", 0.8333, 1.0, 0.4965], ["N", 0.6667, 0.1667, 0.4965], ["N", 0.8333, 0.5, 0.4965], ["N", 0.0, 0.8333, 0.4965], ["N", 1.0, 0.3333, 0.4965], ["Ga", 0.1667, 0.6667, 0.4528], ["Ga", 0.3333, 1.0, 0.4528], ["Ga", 0.1667, 0.1667, 0.4528], ["Ga", 0.3333, 0.5, 0.4528], ["Ga", 0.5, 0.8333, 0.4528], ["Ga", 0.5, 0.3333, 0.4528], ["Ga", 0.6667, 0.6667, 0.4528], ["Ga", 0.8333, 1.0, 0.4528], ["Ga", 0.6667, 0.1667, 0.4528], ["Ga", 0.8333, 0.5, 0.4528], ["Ga", 0.0, 0.8333, 0.4528], ["Ga", 1.0, 0.3333, 0.4528], ["N", 0.0, 0.5, 0.4385], ["N", 0.1667, 0.8333, 0.4385], ["N", 0.0, 0.0, 0.4385], ["N", 0.1667, 0.3333, 0.4385], ["N", 0.3333, 0.6667, 0.4385], ["N", 0.3333, 0.1667, 0.4385], ["N", 0.5, 0.5, 0.4385], ["N", 0.6667, 0.8333, 0.4385], ["N", 0.5, 0.0, 0.4385], ["N", 0.6667, 0.3333, 0.4385], ["N", 0.8333, 0.6667, 0.4385], ["N", 0.8333, 0.1667, 0.4385], ["Ga", 0.0, 0.5, 0.3948], ["Ga", 0.1667, 0.8333, 0.3948], ["Ga", 0.0, 0.0, 0.3948], ["Ga", 0.1667, 0.3333, 0.3948], ["Ga", 0.3333, 0.6667, 0.3948], ["Ga", 0.3333, 0.1667, 0.3948], ["Ga", 0.5, 0.5, 0.3948], ["Ga", 0.6667, 0.8333, 0.3948], ["Ga", 0.5, 0.0, 0.3948], ["Ga", 0.6667, 0.3333, 0.3948], ["Ga", 0.8333, 0.6667, 0.3948], ["Ga", 0.8333, 0.1667, 0.3948], ["N", 0.1667, 0.6667, 0.3805], ["N", 0.3333, 1.0, 0.3805], ["N", 0.1667, 0.1667, 0.3805], ["N", 0.3333, 0.5, 0.3805], ["N", 0.5, 0.8333, 0.3805], ["N", 0.5, 0.3333, 0.3805], ["N", 0.6667, 0.6667, 0.3805], ["N", 0.8333, 1.0, 0.3805], ["N", 0.6667, 0.1667, 0.3805], ["N", 0.8333, 0.5, 0.3805], ["N", 0.0, 0.8333, 0.3805], ["N", 1.0, 0.3333, 0.3805], ["H", 0.3333, 1.0, 0.3577], ["H", 0.1667, 0.1667, 0.3577], ["H", 0.3333, 0.5, 0.3577], ["H", 0.5, 0.8333, 0.3577], ["H", 0.6667, 0.6667, 0.3577], ["H", 0.6667, 0.1667, 0.3577], ["H", 0.8333, 0.5, 0.3577], ["H", 0.0, 0.8333, 0.3577], ["H", 1.0, 0.3333, 0.3577], ["Ga", 0.9992, 0.4968, 0.9995], ["Ga", 0.1658, 0.8268, 0.9996], ["Ga", 0.0024, 0.9996, 0.001], ["Ga", 0.167, 0.3324, 0.9998], ["Ga", 0.335, 0.6655, 0.9996], ["Ga", 0.3374, 0.1673, 0.9995], ["Ga", 0.5038, 0.5007, 0.0007], ["Ga", 0.6689, 0.8338, 0.0023], ["Ga", 0.5055, 0.9973, 0.9986], ["Ga", 0.6676, 0.3304, 0.9991], ["Ga", 0.8356, 0.6649, 0.0031], ["Ga", 0.8348, 0.1651, 0.0004], ["N", 0.1656, 0.6627, 0.014], ["N", 0.335, 0.9962, 0.0122], ["N", 0.1712, 0.1683, 0.0142], ["N", 0.3345, 0.499, 0.0138], ["N", 0.5009, 0.8322, 0.0147], ["N", 0.5018, 0.3323, 0.0141], ["N", 0.6694, 0.6671, 0.0155], ["N", 0.8368, 0.0006, 0.015], ["N", 0.6673, 0.1632, 0.0142], ["N", 0.8333, 0.4957, 0.0145], ["N", 0.0038, 0.8323, 0.015], ["N", 0.0004, 0.3324, 0.0142], ["Ga", 0.1664, 0.666, 0.0578], ["Ga", 0.3338, 0.9995, 0.0572], ["Ga", 0.1678, 0.1674, 0.0578], ["Ga", 0.3334, 0.5, 0.0577], ["Ga", 0.4998, 0.8335, 0.0581], ["Ga", 0.5004, 0.3331, 0.0578], ["Ga", 0.6667, 0.6666, 0.0587], ["Ga", 0.8341, 0.0005, 0.0584], ["Ga", 0.6666, 0.166, 0.0577], ["Ga", 0.8332, 0.4985, 0.0581], ["Ga", 0.0011, 0.8336, 0.0584], ["Ga", 0.0001, 0.3334, 0.0579], ["N", 0.0, 0.5, 0.0723], ["N", 0.1667, 0.8333, 0.0723], ["N", 0.0, 0.0, 0.0723], ["N", 0.1667, 0.3333, 0.0723], ["N", 0.3333, 0.6667, 0.0723], ["N", 0.3333, 0.1667, 0.0723], ["N", 0.5, 0.5, 0.0723], ["N", 0.6667, 0.8333, 0.0723], ["N", 0.5, 0.0, 0.0723], ["N", 0.6667, 0.3333, 0.0723], ["N", 0.8333, 0.6667, 0.0723], ["N", 0.8333, 0.1667, 0.0723], ["Ga", 0.0, 0.5, 0.1161], ["Ga", 0.1667, 0.8333, 0.1161], ["Ga", 0.0, 0.0, 0.1161], ["Ga", 0.1667, 0.3333, 0.1161], ["Ga", 0.3333, 0.6667, 0.1161], ["Ga", 0.3333, 0.1667, 0.1161], ["Ga", 0.5, 0.5, 0.1161], ["Ga", 0.6667, 0.8333, 0.1161], ["Ga", 0.5, 0.0, 0.1161], ["Ga", 0.6667, 0.3333, 0.1161], ["Ga", 0.8333, 0.6667, 0.1161], ["Ga", 0.8333, 0.1667, 0.1161], ["N", 0.1667, 0.6667, 0.1304], ["N", 0.3333, 1.0, 0.1304], ["N", 0.1667, 0.1667, 0.1304], ["N", 0.3333, 0.5, 0.1304], ["N", 0.5, 0.8333, 0.1304], ["N", 0.5, 0.3333, 0.1304], ["N", 0.6667, 0.6667, 0.1304], ["N", 0.8333, 1.0, 0.1304], ["N", 0.6667, 0.1667, 0.1304], ["N", 0.8333, 0.5, 0.1304], ["N", 0.0, 0.8333, 0.1304], ["N", 1.0, 0.3333, 0.1304], ["Ga", 0.1667, 0.6667, 0.1741], ["Ga", 0.3333, 1.0, 0.1741], ["Ga", 0.1667, 0.1667, 0.1741], ["Ga", 0.3333, 0.5, 0.1741], ["Ga", 0.5, 0.8333, 0.1741], ["Ga", 0.5, 0.3333, 0.1741], ["Ga", 0.6667, 0.6667, 0.1741], ["Ga", 0.8333, 1.0, 0.1741], ["Ga", 0.6667, 0.1667, 0.1741], ["Ga", 0.8333, 0.5, 0.1741], ["Ga", 0.0, 0.8333, 0.1741], ["Ga", 1.0, 0.3333, 0.1741], ["N", 0.0, 0.5, 0.1884], ["N", 0.1667, 0.8333, 0.1884], ["N", 0.0, 0.0, 0.1884], ["N", 0.1667, 0.3333, 0.1884], ["N", 0.3333, 0.6667, 0.1884], ["N", 0.3333, 0.1667, 0.1884], ["N", 0.5, 0.5, 0.1884], ["N", 0.6667, 0.8333, 0.1884], ["N", 0.5, 0.0, 0.1884], ["N", 0.6667, 0.3333, 0.1884], ["N", 0.8333, 0.6667, 0.1884], ["N", 0.8333, 0.1667, 0.1884], ["Ga", 0.0, 0.5, 0.2321], ["Ga", 0.1667, 0.8333, 0.2321], ["Ga", 0.0, 0.0, 0.2321], ["Ga", 0.1667, 0.3333, 0.2321], ["Ga", 0.3333, 0.6667, 0.2321], ["Ga", 0.3333, 0.1667, 0.2321], ["Ga", 0.5, 0.5, 0.2321], ["Ga", 0.6667, 0.8333, 0.2321], ["Ga", 0.5, 0.0, 0.2321], ["Ga", 0.6667, 0.3333, 0.2321], ["Ga", 0.8333, 0.6667, 0.2321], ["Ga", 0.8333, 0.1667, 0.2321], ["N", 0.1667, 0.6667, 0.2464], ["N", 0.3333, 1.0, 0.2464], ["N", 0.1667, 0.1667, 0.2464], ["N", 0.3333, 0.5, 0.2464], ["N", 0.5, 0.8333, 0.2464], ["N", 0.5, 0.3333, 0.2464], ["N", 0.6667, 0.6667, 0.2464], ["N", 0.8333, 1.0, 0.2464], ["N", 0.6667, 0.1667, 0.2464], ["N", 0.8333, 0.5, 0.2464], ["N", 0.0, 0.8333, 0.2464], ["N", 1.0, 0.3333, 0.2464], ["H", 0.3333, 1.0, 0.2692], ["H", 0.1667, 0.1667, 0.2692], ["H", 0.3333, 0.5, 0.2692], ["H", 0.5, 0.8333, 0.2692], ["H", 0.6667, 0.6667, 0.2692], ["H", 0.6667, 0.1667, 0.2692], ["H", 0.8333, 0.5, 0.2692], ["H", 0.0, 0.8333, 0.2692], ["H", 1.0, 0.3333, 0.2692], ["O", 0.6075, 0.4465, 0.8375], ["Hf", 0.2313, 0.0181, 0.8691], ["O", 0.5256, 0.5211, 0.96], ["O", 0.9838, 0.1443, 0.7214], ["Hf", 0.3682, 0.824, 0.9288], ["O", 0.991, 0.4923, 0.957], ["O", 0.3372, 0.6904, 0.9596], ["Hf", 0.6318, 0.8685, 0.7565], ["O", 0.343, 0.6736, 0.6669], ["O", 0.1777, 0.8455, 0.6681], ["O", 0.2832, 0.6397, 0.7699], ["O", 0.6529, 0.9973, 0.7198], ["Hf", 0.1343, 0.4999, 0.7978], ["O", 0.3438, 0.1605, 0.9572], ["Hf", 0.4365, 0.2701, 0.8244], ["O", 0.4963, 0.1747, 0.7125], ["O", 0.2339, 0.1583, 0.7239], ["Hf", 0.8792, 0.8045, 0.8749], ["O", 0.1382, 0.4753, 0.8444], ["O", 0.1529, 0.3337, 0.6689], ["O", 0.0433, 0.9309, 0.8458], ["O", 0.2724, 0.6657, 0.8963], ["Hf", 0.4691, 0.244, 0.7527], ["Hf", 0.4357, 0.669, 0.8759], ["O", 0.0524, 0.8407, 0.9034], ["O", 0.066, 0.7092, 0.7663], ["O", 0.815, 0.3026, 0.8462], ["Hf", 0.4181, 0.9284, 0.8269], ["O", 0.0807, 0.8792, 0.7164], ["O", 0.8505, 0.3203, 0.7187], ["O", 0.934, 0.6587, 0.8548], ["Hf", 0.7272, 0.996, 0.9289], ["O", 0.0638, 0.5654, 0.7215], ["O", 0.4266, 0.759, 0.8391], ["O", 0.2447, 0.842, 0.8598], ["O", 0.5768, 0.6732, 0.7774], ["Hf", 0.8341, 0.0113, 0.6931], ["O", 0.7979, 0.9349, 0.8576], ["O", 0.8042, 0.758, 0.8239], ["O", 0.4926, 0.1709, 0.7954], ["O", 0.4617, 0.4184, 0.7292], ["Hf", 0.9734, 0.6489, 0.9326], ["O", 0.5393, 0.8557, 0.906], ["O", 0.1448, 0.3582, 0.9003], ["O", 0.2392, 0.4012, 0.7899], ["O", 0.247, 0.1955, 0.8423], ["O", 0.2277, 0.4282, 0.7227], ["Hf", 0.6725, 0.1978, 0.6939], ["Hf", 0.1668, 0.0008, 0.936], ["O", 0.6563, 0.8337, 0.6709], ["Hf", 0.0146, 0.6846, 0.6916], ["O", 0.5232, 0.9929, 0.9557], ["Hf", 0.785, 0.126, 0.8642], ["Hf", 0.2788, 0.8311, 0.7613], ["O", 0.152, 0.8094, 0.9555], ["O", 0.6811, 0.8405, 0.961], ["O", 0.9788, 0.5169, 0.9005], ["Nd", 0.6643, 0.6249, 0.6994], ["Hf", 0.0321, 0.0028, 0.7397], ["O", 0.8428, 0.6056, 0.7209], ["Hf", 0.8887, 0.4994, 0.75], ["Hf", 0.0442, 0.3929, 0.7003], ["O", 0.6549, 0.3032, 0.959], ["Hf", 0.9036, 0.9838, 0.8178], ["O", 0.1539, 0.3361, 0.9583], ["Hf", 0.3744, 0.5155, 0.7574], ["Hf", 0.2892, 0.0123, 0.7017], ["O", 0.8127, 0.8741, 0.7296], ["Hf", 0.687, 0.6829, 0.9364], ["Nd", 0.7269, 0.1969, 0.7932], ["O", 0.4726, 0.3948, 0.7863], ["O", 0.025, 0.9987, 0.961], ["O", 0.9632, 0.9888, 0.6678], ["O", 0.245, 0.8923, 0.8028], ["O", 0.4711, 0.4703, 0.669], ["O", 0.9728, 0.1763, 0.837], ["O", 0.3397, 0.9899, 0.9132], ["O", 0.5137, 0.0093, 0.6692], ["O", 0.5434, 0.6104, 0.9044], ["Hf", 0.1658, 0.3191, 0.8581], ["O", 0.9483, 0.3908, 0.7798], ["O", 0.0156, 0.5134, 0.6679], ["Nd", 0.7371, 0.4174, 0.8765], ["O", 0.8028, 0.8674, 0.912], ["O", 0.3665, 0.4682, 0.8634], ["O", 0.8448, 0.1636, 0.9586], ["O", 0.8009, 0.6279, 0.9062], ["O", 0.5003, 0.7097, 0.7261], ["Nd", 0.3625, 0.3782, 0.9222], ["Hf", 0.5306, 0.17, 0.9295], ["O", 0.8386, 0.6601, 0.9615], ["O", 0.3075, 0.1612, 0.6693], ["O", 0.0916, 0.6372, 0.8191], ["O", 0.4227, 0.106, 0.8504], ["O", 0.0128, 0.945, 0.7838], ["O", 0.8931, 0.1503, 0.9043], ["O", 0.8294, 0.5856, 0.7873], ["O", 0.6792, 0.3364, 0.757], ["O", 0.7844, 0.0007, 0.786], ["O", 0.522, 0.3112, 0.9037], ["Hf", 0.0046, 0.328, 0.9327], ["O", 0.8568, 0.6706, 0.6664], ["Hf", 0.4703, 0.8226, 0.6921], ["Hf", 0.3058, 0.3262, 0.6942], ["Hf", 0.6625, 0.5813, 0.802], ["O", 0.4921, 0.9119, 0.7793], ["O", 0.8252, 0.1683, 0.6693], ["O", 0.627, 0.0416, 0.8347], ["O", 0.6659, 0.1457, 0.9019], ["Hf", 0.0155, 0.7622, 0.8068], ["O", 0.1982, 0.129, 0.9014], ["Hf", 0.1084, 0.6334, 0.8638], ["O", 0.3308, 0.851, 0.7164], ["O", 0.3196, 0.0278, 0.7508], ["O", 0.6805, 0.3364, 0.6671]]}, "structure_after_r2scan": {"lattice_angstrom": [[9.567, 5.524, 0.0], [-9.567, 5.524, 0.0], [0.0, 0.0, 44.757]], "sites_fractional": [["Ga", 0.9993, 0.5028, 0.6261], ["Ga", 0.1689, 0.8375, 0.6265], ["Ga", 0.9968, 0.9993, 0.6277], ["Ga", 0.1622, 0.3334, 0.627], ["Ga", 0.3304, 0.6661, 0.6264], ["Ga", 0.3308, 0.1677, 0.6276], ["Ga", 0.4941, 0.4967, 0.6278], ["Ga", 0.6639, 0.833, 0.6281], ["Ga", 0.5015, 0.0033, 0.627], ["Ga", 0.6674, 0.3362, 0.6264], ["Ga", 0.8349, 0.6693, 0.6257], ["Ga", 0.8298, 0.1666, 0.6266], ["N", 0.1662, 0.6694, 0.6121], ["N", 0.3353, 0.0039, 0.613], ["N", 0.1636, 0.1672, 0.6131], ["N", 0.3299, 0.4988, 0.6126], ["N", 0.4996, 0.8349, 0.6129], ["N", 0.4982, 0.3333, 0.6129], ["N", 0.6631, 0.6657, 0.6139], ["N", 0.829, 0.9992, 0.6128], ["N", 0.666, 0.1681, 0.6121], ["N", 0.8333, 0.5022, 0.6118], ["N", 0.0015, 0.8367, 0.6122], ["N", 0.9967, 0.3336, 0.6129], ["Ga", 0.1668, 0.6673, 0.5688], ["Ga", 0.3339, 0.0008, 0.5692], ["Ga", 0.1661, 0.1666, 0.5694], ["Ga", 0.333, 0.4998, 0.5691], ["Ga", 0.5004, 0.8339, 0.5693], ["Ga", 0.4996, 0.3332, 0.5693], ["Ga", 0.6658, 0.6666, 0.5695], ["Ga", 0.8326, 0.9997, 0.5693], ["Ga", 0.6666, 0.1667, 0.5689], ["Ga", 0.8334, 0.5002, 0.5687], ["Ga", 0.0005, 0.8342, 0.5689], ["Ga", 0.9996, 0.3332, 0.569], ["N", 0.0, 0.5, 0.5546], ["N", 0.1667, 0.8333, 0.5546], ["N", 0.0, 0.0, 0.5546], ["N", 0.1667, 0.3333, 0.5546], ["N", 0.3333, 0.6667, 0.5546], ["N", 0.3333, 0.1667, 0.5546], ["N", 0.5, 0.5, 0.5546], ["N", 0.6667, 0.8333, 0.5546], ["N", 0.5, 0.0, 0.5546], ["N", 0.6667, 0.3333, 0.5546], ["N", 0.8333, 0.6667, 0.5546], ["N", 0.8333, 0.1667, 0.5546], ["Ga", 0.0, 0.5, 0.5108], ["Ga", 0.1667, 0.8333, 0.5108], ["Ga", 0.0, 0.0, 0.5108], ["Ga", 0.1667, 0.3333, 0.5108], ["Ga", 0.3333, 0.6667, 0.5108], ["Ga", 0.3333, 0.1667, 0.5108], ["Ga", 0.5, 0.5, 0.5108], ["Ga", 0.6667, 0.8333, 0.5108], ["Ga", 0.5, 0.0, 0.5108], ["Ga", 0.6667, 0.3333, 0.5108], ["Ga", 0.8333, 0.6667, 0.5108], ["Ga", 0.8333, 0.1667, 0.5108], ["N", 0.1667, 0.6667, 0.4965], ["N", 0.3333, 1.0, 0.4965], ["N", 0.1667, 0.1667, 0.4965], ["N", 0.3333, 0.5, 0.4965], ["N", 0.5, 0.8333, 0.4965], ["N", 0.5, 0.3333, 0.4965], ["N", 0.6667, 0.6667, 0.4965], ["N", 0.8333, 1.0, 0.4965], ["N", 0.6667, 0.1667, 0.4965], ["N", 0.8333, 0.5, 0.4965], ["N", 0.0, 0.8333, 0.4965], ["N", 1.0, 0.3333, 0.4965], ["Ga", 0.1667, 0.6667, 0.4528], ["Ga", 0.3333, 1.0, 0.4528], ["Ga", 0.1667, 0.1667, 0.4528], ["Ga", 0.3333, 0.5, 0.4528], ["Ga", 0.5, 0.8333, 0.4528], ["Ga", 0.5, 0.3333, 0.4528], ["Ga", 0.6667, 0.6667, 0.4528], ["Ga", 0.8333, 1.0, 0.4528], ["Ga", 0.6667, 0.1667, 0.4528], ["Ga", 0.8333, 0.5, 0.4528], ["Ga", 0.0, 0.8333, 0.4528], ["Ga", 1.0, 0.3333, 0.4528], ["N", 0.0, 0.5, 0.4385], ["N", 0.1667, 0.8333, 0.4385], ["N", 0.0, 0.0, 0.4385], ["N", 0.1667, 0.3333, 0.4385], ["N", 0.3333, 0.6667, 0.4385], ["N", 0.3333, 0.1667, 0.4385], ["N", 0.5, 0.5, 0.4385], ["N", 0.6667, 0.8333, 0.4385], ["N", 0.5, 0.0, 0.4385], ["N", 0.6667, 0.3333, 0.4385], ["N", 0.8333, 0.6667, 0.4385], ["N", 0.8333, 0.1667, 0.4385], ["Ga", 0.0, 0.5, 0.3948], ["Ga", 0.1667, 0.8333, 0.3948], ["Ga", 0.0, 0.0, 0.3948], ["Ga", 0.1667, 0.3333, 0.3948], ["Ga", 0.3333, 0.6667, 0.3948], ["Ga", 0.3333, 0.1667, 0.3948], ["Ga", 0.5, 0.5, 0.3948], ["Ga", 0.6667, 0.8333, 0.3948], ["Ga", 0.5, 0.0, 0.3948], ["Ga", 0.6667, 0.3333, 0.3948], ["Ga", 0.8333, 0.6667, 0.3948], ["Ga", 0.8333, 0.1667, 0.3948], ["N", 0.1667, 0.6667, 0.3805], ["N", 0.3333, 1.0, 0.3805], ["N", 0.1667, 0.1667, 0.3805], ["N", 0.3333, 0.5, 0.3805], ["N", 0.5, 0.8333, 0.3805], ["N", 0.5, 0.3333, 0.3805], ["N", 0.6667, 0.6667, 0.3805], ["N", 0.8333, 1.0, 0.3805], ["N", 0.6667, 0.1667, 0.3805], ["N", 0.8333, 0.5, 0.3805], ["N", 0.0, 0.8333, 0.3805], ["N", 1.0, 0.3333, 0.3805], ["H", 0.3333, 1.0, 0.3577], ["H", 0.1667, 0.1667, 0.3577], ["H", 0.3333, 0.5, 0.3577], ["H", 0.5, 0.8333, 0.3577], ["H", 0.6667, 0.6667, 0.3577], ["H", 0.6667, 0.1667, 0.3577], ["H", 0.8333, 0.5, 0.3577], ["H", 0.0, 0.8333, 0.3577], ["H", 1.0, 0.3333, 0.3577], ["Ga", 0.9993, 0.4973, 0.9991], ["Ga", 0.1664, 0.8278, 0.9991], ["Ga", 0.0025, 0.0001, 0.0008], ["Ga", 0.1667, 0.3332, 0.9994], ["Ga", 0.3356, 0.6674, 0.9992], ["Ga", 0.3372, 0.1688, 0.9992], ["Ga", 0.5025, 0.4996, 0.0006], ["Ga", 0.6685, 0.8328, 0.0027], ["Ga", 0.5058, 0.9995, 0.9982], ["Ga", 0.6676, 0.3312, 0.9989], ["Ga", 0.8361, 0.6651, 0.0029], ["Ga", 0.8345, 0.1649, 0.0005], ["N", 0.1659, 0.6635, 0.0138], ["N", 0.3351, 0.9975, 0.0121], ["N", 0.171, 0.169, 0.0141], ["N", 0.3344, 0.5002, 0.0136], ["N", 0.5015, 0.834, 0.0146], ["N", 0.5018, 0.3324, 0.0142], ["N", 0.6691, 0.6659, 0.0154], ["N", 0.8366, 0.0001, 0.0151], ["N", 0.6677, 0.1644, 0.0141], ["N", 0.8338, 0.4961, 0.0144], ["N", 0.0044, 0.8328, 0.0147], ["N", 0.0005, 0.3329, 0.0141], ["Ga", 0.1663, 0.6661, 0.0576], ["Ga", 0.3338, 0.9996, 0.057], ["Ga", 0.1678, 0.1677, 0.0577], ["Ga", 0.3332, 0.5001, 0.0575], ["Ga", 0.4997, 0.8338, 0.058], ["Ga", 0.5003, 0.3331, 0.0577], ["Ga", 0.6667, 0.6663, 0.0587], ["Ga", 0.8342, 0.0006, 0.0584], ["Ga", 0.6665, 0.1662, 0.0576], ["Ga", 0.8333, 0.4985, 0.058], ["Ga", 0.0012, 0.8337, 0.0582], ["Ga", 0.0002, 0.3336, 0.0578], ["N", 0.0, 0.5, 0.0723], ["N", 0.1667, 0.8333, 0.0723], ["N", 0.0, 0.0, 0.0723], ["N", 0.1667, 0.3333, 0.0723], ["N", 0.3333, 0.6667, 0.0723], ["N", 0.3333, 0.1667, 0.0723], ["N", 0.5, 0.5, 0.0723], ["N", 0.6667, 0.8333, 0.0723], ["N", 0.5, 0.0, 0.0723], ["N", 0.6667, 0.3333, 0.0723], ["N", 0.8333, 0.6667, 0.0723], ["N", 0.8333, 0.1667, 0.0723], ["Ga", 0.0, 0.5, 0.1161], ["Ga", 0.1667, 0.8333, 0.1161], ["Ga", 0.0, 0.0, 0.1161], ["Ga", 0.1667, 0.3333, 0.1161], ["Ga", 0.3333, 0.6667, 0.1161], ["Ga", 0.3333, 0.1667, 0.1161], ["Ga", 0.5, 0.5, 0.1161], ["Ga", 0.6667, 0.8333, 0.1161], ["Ga", 0.5, 0.0, 0.1161], ["Ga", 0.6667, 0.3333, 0.1161], ["Ga", 0.8333, 0.6667, 0.1161], ["Ga", 0.8333, 0.1667, 0.1161], ["N", 0.1667, 0.6667, 0.1304], ["N", 0.3333, 1.0, 0.1304], ["N", 0.1667, 0.1667, 0.1304], ["N", 0.3333, 0.5, 0.1304], ["N", 0.5, 0.8333, 0.1304], ["N", 0.5, 0.3333, 0.1304], ["N", 0.6667, 0.6667, 0.1304], ["N", 0.8333, 1.0, 0.1304], ["N", 0.6667, 0.1667, 0.1304], ["N", 0.8333, 0.5, 0.1304], ["N", 0.0, 0.8333, 0.1304], ["N", 1.0, 0.3333, 0.1304], ["Ga", 0.1667, 0.6667, 0.1741], ["Ga", 0.3333, 1.0, 0.1741], ["Ga", 0.1667, 0.1667, 0.1741], ["Ga", 0.3333, 0.5, 0.1741], ["Ga", 0.5, 0.8333, 0.1741], ["Ga", 0.5, 0.3333, 0.1741], ["Ga", 0.6667, 0.6667, 0.1741], ["Ga", 0.8333, 1.0, 0.1741], ["Ga", 0.6667, 0.1667, 0.1741], ["Ga", 0.8333, 0.5, 0.1741], ["Ga", 0.0, 0.8333, 0.1741], ["Ga", 1.0, 0.3333, 0.1741], ["N", 0.0, 0.5, 0.1884], ["N", 0.1667, 0.8333, 0.1884], ["N", 0.0, 0.0, 0.1884], ["N", 0.1667, 0.3333, 0.1884], ["N", 0.3333, 0.6667, 0.1884], ["N", 0.3333, 0.1667, 0.1884], ["N", 0.5, 0.5, 0.1884], ["N", 0.6667, 0.8333, 0.1884], ["N", 0.5, 0.0, 0.1884], ["N", 0.6667, 0.3333, 0.1884], ["N", 0.8333, 0.6667, 0.1884], ["N", 0.8333, 0.1667, 0.1884], ["Ga", 0.0, 0.5, 0.2321], ["Ga", 0.1667, 0.8333, 0.2321], ["Ga", 0.0, 0.0, 0.2321], ["Ga", 0.1667, 0.3333, 0.2321], ["Ga", 0.3333, 0.6667, 0.2321], ["Ga", 0.3333, 0.1667, 0.2321], ["Ga", 0.5, 0.5, 0.2321], ["Ga", 0.6667, 0.8333, 0.2321], ["Ga", 0.5, 0.0, 0.2321], ["Ga", 0.6667, 0.3333, 0.2321], ["Ga", 0.8333, 0.6667, 0.2321], ["Ga", 0.8333, 0.1667, 0.2321], ["N", 0.1667, 0.6667, 0.2464], ["N", 0.3333, 1.0, 0.2464], ["N", 0.1667, 0.1667, 0.2464], ["N", 0.3333, 0.5, 0.2464], ["N", 0.5, 0.8333, 0.2464], ["N", 0.5, 0.3333, 0.2464], ["N", 0.6667, 0.6667, 0.2464], ["N", 0.8333, 1.0, 0.2464], ["N", 0.6667, 0.1667, 0.2464], ["N", 0.8333, 0.5, 0.2464], ["N", 0.0, 0.8333, 0.2464], ["N", 1.0, 0.3333, 0.2464], ["H", 0.3333, 1.0, 0.2692], ["H", 0.1667, 0.1667, 0.2692], ["H", 0.3333, 0.5, 0.2692], ["H", 0.5, 0.8333, 0.2692], ["H", 0.6667, 0.6667, 0.2692], ["H", 0.6667, 0.1667, 0.2692], ["H", 0.8333, 0.5, 0.2692], ["H", 0.0, 0.8333, 0.2692], ["H", 1.0, 0.3333, 0.2692], ["O", 0.6053, 0.4464, 0.838], ["Hf", 0.2295, 0.0231, 0.8689], ["O", 0.52, 0.514, 0.9599], ["O", 0.9806, 0.1378, 0.7225], ["Hf", 0.3685, 0.8334, 0.9293], ["O", 0.9909, 0.4932, 0.9568], ["O", 0.3419, 0.6974, 0.9593], ["Hf", 0.6298, 0.8707, 0.757], ["O", 0.3409, 0.6767, 0.6669], ["O", 0.1734, 0.8485, 0.6678], ["O", 0.2788, 0.639, 0.7694], ["O", 0.6523, 0.9983, 0.7199], ["Hf", 0.1325, 0.501, 0.798], ["O", 0.3414, 0.1654, 0.9569], ["Hf", 0.4365, 0.2711, 0.8242], ["O", 0.4949, 0.1743, 0.7122], ["O", 0.2316, 0.1591, 0.7231], ["Hf", 0.8756, 0.8031, 0.8746], ["O", 0.1301, 0.4727, 0.8445], ["O", 0.1553, 0.3389, 0.6689], ["O", 0.0386, 0.9363, 0.8466], ["O", 0.2736, 0.6771, 0.8963], ["Hf", 0.4709, 0.2429, 0.7527], ["Hf", 0.4353, 0.6781, 0.8762], ["O", 0.0499, 0.8407, 0.9037], ["O", 0.0599, 0.7092, 0.7662], ["O", 0.8055, 0.3028, 0.8431], ["Hf", 0.4131, 0.9313, 0.8261], ["O", 0.0783, 0.8791, 0.7166], ["O", 0.8585, 0.3268, 0.7175], ["O", 0.9322, 0.6604, 0.8541], ["Hf", 0.7314, 0.9858, 0.9297], ["O", 0.0662, 0.5764, 0.7211], ["O", 0.4136, 0.7569, 0.8388], ["O", 0.2381, 0.8464, 0.8588], ["O", 0.5761, 0.6744, 0.7773], ["Hf", 0.8347, 0.0105, 0.6935], ["O", 0.7873, 0.9299, 0.8581], ["O", 0.8004, 0.7581, 0.8241], ["O", 0.4952, 0.1705, 0.7956], ["O", 0.4638, 0.4214, 0.7291], ["Hf", 0.9725, 0.6503, 0.9318], ["O", 0.545, 0.8728, 0.9056], ["O", 0.1349, 0.3549, 0.9005], ["O", 0.2402, 0.404, 0.7905], ["O", 0.2475, 0.2013, 0.8421], ["O", 0.2301, 0.4328, 0.7227], ["Hf", 0.6743, 0.1978, 0.6948], ["Hf", 0.1663, 0.0048, 0.9358], ["O", 0.6551, 0.8306, 0.6711], ["Hf", 0.0075, 0.6885, 0.6915], ["O", 0.5219, 0.0005, 0.9555], ["Hf", 0.7738, 0.131, 0.8642], ["Hf", 0.2748, 0.8304, 0.7607], ["O", 0.1559, 0.8133, 0.955], ["O", 0.6787, 0.8323, 0.9615], ["O", 0.9734, 0.5171, 0.8995], ["Nd", 0.6608, 0.632, 0.7009], ["Hf", 0.0313, 0.0019, 0.7406], ["O", 0.8353, 0.601, 0.7207], ["Hf", 0.8879, 0.5007, 0.7498], ["Hf", 0.052, 0.4082, 0.6998], ["O", 0.6561, 0.3091, 0.9588], ["Hf", 0.8958, 0.9837, 0.8189], ["O", 0.1532, 0.3379, 0.958], ["Hf", 0.3734, 0.5174, 0.7577], ["Hf", 0.2873, 0.0154, 0.7015], ["O", 0.8091, 0.8688, 0.7295], ["Hf", 0.6818, 0.6732, 0.9367], ["Nd", 0.7288, 0.2013, 0.7941], ["O", 0.4744, 0.3947, 0.7861], ["O", 0.0223, 0.9995, 0.9607], ["O", 0.9641, 0.9924, 0.6675], ["O", 0.24, 0.8942, 0.8018], ["O", 0.475, 0.4766, 0.6692], ["O", 0.9654, 0.1755, 0.8383], ["O", 0.3406, 0.9976, 0.9125], ["O", 0.5138, 0.0087, 0.669], ["O", 0.5356, 0.6167, 0.9059], ["Hf", 0.1609, 0.3196, 0.8585], ["O", 0.9487, 0.3918, 0.7794], ["O", 0.0148, 0.5206, 0.6673], ["Nd", 0.7339, 0.418, 0.8763], ["O", 0.8016, 0.8613, 0.9127], ["O", 0.3593, 0.4743, 0.8655], ["O", 0.8439, 0.1596, 0.959], ["O", 0.796, 0.6238, 0.9058], ["O", 0.5005, 0.7109, 0.7259], ["Nd", 0.356, 0.383, 0.9216], ["Hf", 0.5307, 0.182, 0.9285], ["O", 0.8404, 0.6598, 0.9614], ["O", 0.3104, 0.1664, 0.6689], ["O", 0.093, 0.6413, 0.8187], ["O", 0.4197, 0.1077, 0.85], ["O", 0.0063, 0.9438, 0.7848], ["O", 0.8793, 0.1462, 0.9044], ["O", 0.8232, 0.5831, 0.7871], ["O", 0.681, 0.3293, 0.7562], ["O", 0.7803, 0.0063, 0.7863], ["O", 0.5185, 0.3243, 0.9042], ["Hf", 0.9985, 0.3257, 0.933], ["O", 0.8478, 0.6732, 0.6666], ["Hf", 0.4692, 0.8244, 0.6923], ["Hf", 0.3086, 0.3305, 0.6943], ["Hf", 0.6602, 0.582, 0.8026], ["O", 0.4856, 0.9092, 0.7787], ["O", 0.8189, 0.1611, 0.669], ["O", 0.6213, 0.0378, 0.8344], ["O", 0.6695, 0.1852, 0.898], ["Hf", 0.0122, 0.7633, 0.8065], ["O", 0.1962, 0.1339, 0.9016], ["Hf", 0.1068, 0.6362, 0.8632], ["O", 0.3307, 0.8551, 0.7161], ["O", 0.3167, 0.0299, 0.7507], ["O", 0.6817, 0.33, 0.6665]]}, "definitions": "The barrier for holes is the channel's valence edge less the insulator's, and that for electrons is the insulator's conduction edge less the channel's. By our own rule, the glass's valence edge passes over one filled level for every 20 anions, which in oxides usually puts it 0.2 to 0.7 eV under the highest, and with nitrogen can put it further. Its conduction edge passes over up to as many empty levels that are spread over fewer than ten atoms.", "run_times": ["r²SCAN and HSE06 on the channel's crystal in our DFT code (4 atoms): 11 s on 16 vCPUs (Intel Xeon).", "melt, quench and vibrations of the glass with PET-MAD, 6 runs (106 atoms): 1,720 to 1,969 s each on 4 vCPUs (AMD EPYC).", "r²SCAN relaxation of the glass in our DFT code, 6 runs (106 atoms): 198 to 349 s each on 16 vCPUs (AMD EPYC, Intel Xeon).", "levels of the glass in our DFT code, once with HSE06 and twice with dielectric-dependent PBE0, 6 runs (106 atoms): 651 to 879 s each on 16 vCPUs (AMD EPYC, Intel Xeon).", "melt and quench of the insulator on the channel with PET-MAD, 10 runs (283 atoms): 747 to 3,498 s each on 16 vCPUs (AMD EPYC, Intel Xeon).", "r²SCAN relaxation of the stack in our DFT code, 10 runs (373 atoms): 627 to 1,147 s each on 16 vCPUs (Intel Xeon)."]}